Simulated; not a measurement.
{"formula": "RbTl3Br6", "space_group": "P2_1/c", "property": "effective masses", "method": {"name": "r²SCAN+rVV10 without spin–orbit coupling or phonons, as the bare bands' conductivity masses, averaged over each edge's carriers at 300 K", "program": "The DFT code and BoltzTraP2 26.3.1"}, "notes": ["A carrier's mass is the harmonic mean over directions.", "The distance to the next band is the least at one k-point, among the states within 0.1 eV of the edge.", "Spin–orbit coupling on its heavy atoms can change the masses markedly.", "Coordinates of k are in the reciprocal axes of the conventional cell.", "The remaining notes are on the crystal's structure and ground state.", "The gap of a halide in r²SCAN+rVV10 is typically 25 to 35% too narrow, by our tests."], "caution": "Some of these results are doubtful; see the notes after them.", "structure": {"cell": {"a": 7.399, "b": 8.723, "c": 12.486, "beta": 120.08}, "sites": [["Rb", "2a", 0, 0, 0], ["Tl", "2d", 0.5, 0, 0.5], ["Tl", "4e", 0.1934, 0.0898, 0.7414], ["Br", "4e", 0.1434, 0.1549, 0.4587], ["Br", "4e", 0.2753, 0.7297, 0.4105], ["Br", "4e", 0.4282, 0.0804, 0.2691]], "relaxed_in": "r²SCAN+rVV10", "starting_structure": "a calculated one from the Alexandria database"}, "values": {"electron_mass_mₑ": 6.7, "electron_masses_by_direction_mₑ": {"at 5° from the normal to the bc plane": 6.4, "along b": 6.7, "at 5° from c": 6.9}, "electron_density_of_states_mass_mₑ": 6.4, "effective_density_of_conduction_states_at_300_K_per_cm3": 4e+20, "conduction_bottom_at": "zone-boundary point k = (0.5, 0.5, −0.5)", "distance_to_the_next_conduction_band_eV": 0.0, "hole_mass_mₑ": 2.5, "hole_masses_by_direction_mₑ": {"at 7° from the normal to the bc plane": 1.7, "along b": 2.2, "at 7° from c": 5.5}, "hole_density_of_states_mass_mₑ": 4.2, "effective_density_of_valence_states_at_300_K_per_cm3": 2.2e+20, "valence_top_at": "near k = (0.17, 0.04, 0.25)", "distance_to_the_next_valence_band_eV": 0.0}, "ground_state": {"method": "r²SCAN+rVV10", "program": "dft", "energy_above_hull_meV_per_atom": 31, "magnetic_order": "none"}, "notes_on_the_results": {"notes": ["Two bands meet at the conduction bottom, to within 5 meV."], "on_the_method": {"known_error": "We have no test on bands as narrow as its electrons', whose masses depend strongly on the functional, and whose real carriers often hop as small polarons, while in our tests the holes' masses of nine semiconductors were 13% off HSE06's."}}, "run_times": {"this_property": ["r²SCAN+rVV10 single point with band energies, 6 runs (20 atoms, 12 k-points): from 14 s (bands at 52 k-points) to 93 s (bands at 320 k-points) on 16 vCPUs, summing to 3.7 min.", "r²SCAN+rVV10 single point with band energies (20 atoms, 12 k-points, bands at 2 k-points): 17 s on 4 vCPUs (Intel Xeon).", "BoltzTraP2, band interpolation and Boltzmann transport (20 atoms, 6 bands, 497 irreducible k-points): 10 s on 4 vCPUs (Intel Xeon).", "Together these used 61 vCPU-minutes."]}}